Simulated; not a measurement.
{"formula": "Sc5ZrCo6", "space_group": "Cmmm", "property": "magnetocrystalline anisotropy and orbital moments", "method": {"name": "r²SCAN with spin–orbit coupling, in the projected form, by second variation, summed by tetrahedra, without the spins' canting", "program": "dft", "known_error": "On 20 ferromagnetic metals in our tests, given their measured structures and orders, it had the measured easy direction for 16 and the anisotropy constant within a factor of two for 10, but another order can reverse its sign. r²SCAN has no unique form for spins that can tilt. On 60 random magnets with small cells, in the DFT code but with smearing, older PAW data and coarser k-meshes, the spin–orbit part in its multicollinear form, which we trust less, differed from the projected form's by a median of 21%, and had the other sign for 6."}, "notes": ["The anisotropy is for 0 K, and includes the dipolar energy. We haven't tested the orbital moments against measurements.", "An element's sites are numbered as they come in the structure.", "The remaining notes are on the crystal's structure and ground state.", "r²SCAN can give a metal moments that are too large, or that the real one lacks, and can choose the wrong order."], "values": {"anisotropy_constant_MJ_per_m3": 0.032, "anisotropy_energy_meV_per_magnetic_atom": 0.0062, "easy_axis": "c", "hard_axis": "a", "direction_is_clear_of_the_k_point_error": true, "spin_magnetisation_T": 0.13, "orbital_moments_μB": {"spins along c": {"Sc1": -0.009, "Sc2": -0.008, "Sc3": -0.011, "Zr": -0.012, "Co1": 0.04, "Co2": 0.04}, "spins along b": {"Sc1": -0.011, "Sc2": -0.009, "Sc3": -0.01, "Zr": -0.011, "Co1": 0.042, "Co2": 0.04}}}, "structure": {"cell": {"a": 4.455, "b": 13.361, "c": 6.301}, "sites": [["Sc", "2a", 0, 0, 0], ["Sc", "4i", 0, 0.3332, 0], ["Sc", "4j", 0, 0.3314, 0.5], ["Zr", "2d", 0, 0, 0.5], ["Co", "4l", 0, 0.5, 0.2541], ["Co", "8n", 0, 0.1651, 0.2509]], "relaxed_in": "r²SCAN", "starting_structure": "a calculated one from the Alexandria database"}, "ground_state": {"method": "r²SCAN", "program": "dft", "energy_above_hull_meV_per_atom": 0, "magnetic_order": "ferromagnetic"}, "notes_on_the_results": {"notes": ["Spin–orbit coupling is added to the collinear state by second variation. In r²SCAN the spin moments within atomic spheres are Sc1 −0.36, Sc2 −0.38, Sc3 −0.36, Zr −0.38, Co1 1.18, Co2 1.18 μB. The magnetic atoms are taken to be those of Co1 and Co2.", "The easiest direction is c. Spins along b cost 0.0062 meV per magnetic atom more, and along a, the hardest, 0.0097. The barrier between the first two is K = 0.0318 MJ/m³, to within about 0.0031 from the k-points and how they are summed.", "In meV per magnetic atom, the energy along b less that along c is made of +0.0070 from spin–orbit coupling in second variation with smearing, −0.0007 from removing the smearing and −0.0001 from the dipolar fields between the atoms (without a sample's shape). Half the change in each element's spin–orbit energy is Sc −0.0018, Zr +0.0028, Co +0.0060. That splits what two elements cause together equally between them, and would add up to the first part if second order were exact.", "Orbital moments are means over a site's atoms, projected on orthogonalised (Löwdin) atomic orbitals, in second variation, and positive where parallel to the atom's spin.", "The anisotropy field 2|K|/M would be 0.64 T and the hardness 1.60, but no field, magnetic hardness or energy product is given as a value where μ₀M is under 0.2 T.", "The dipolar part is summed over the spin density of the run without spin–orbit coupling. It leaves out each atom's field on itself, taking an atom to be all the points that lie nearest to it.", "In its projected form, r²SCAN sees the spin density only along the direction that is being tested, so a tilt of the spins away from that direction has no exchange field. Symmetry lets the spins cant when they lie along some of these directions. The projected form leaves out the energy of that canting, which can exceed the whole anisotropy, and reverse its sign.", "The finest k-mesh has 2,400 points. The directions' energies are summed on it by tetrahedra, which have no smearing but converge more slowly with the k-mesh. The density, the spin and orbital moments and the elements' shares have a Gaussian smearing of 0.1 eV. The PAW data and the cutoff, of 561 eV, are the defaults of the DFT code."]}, "run_times": {"this_property": ["r²SCAN single point (12 atoms, 300 k-points, spin-polarised): 28 s on 8 vCPUs (Intel Xeon).", "NumPy and SciPy, dipolar sum over the spin density: 5 s on 8 vCPUs (Intel Xeon).", "r²SCAN single point with force-theorem magnetic anisotropy, continued from the converged state (12 atoms, 300 k-points, 2,400-point k-mesh for the non-self-consistent bands, spin-polarised): 4.5 min on 8 vCPUs (Intel Xeon).", "Together these used 40 vCPU-minutes."]}}